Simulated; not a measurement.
{"formula": "ZrN", "space_group": "P6_3/mmc", "property": "electric field gradients and quadrupole couplings", "method": {"name": "r²SCAN", "program": "dft", "known_error": "In our tests on 74 crystals, 83 quadrupole couplings of various elements lay typically 10% from the measured ones, and within 25% four times in five, though small ones can be far off."}, "notes": ["The gradients are for atoms at rest. Vzz is the tensor's principal value of largest size. A coupling is the size of eQVzz/h, for the isotope's tabulated quadrupole moment Q (Stone, IAEA, INDC(NDS)-0833, 2021)."], "caution": "Some of these results are doubtful; see the notes after them.", "structure": {"cell": {"a": 3.186, "c": 5.486}, "sites": [["Zr", "2c", "1/3", "2/3", 0.25], ["N", "2a", 0, 0, 0]], "relaxed_in": "r²SCAN", "starting_structure": "a calculated one from the Materials Project"}, "values": {"sites": {"Zr": {"Vzz_1e21_V_per_m2": -0.4, "asymmetry": 0.0, "isotope": "91Zr", "quadrupole_coupling_size_MHz": 1.72, "highest_NQR_line_MHz": 0.515}, "N": {"Vzz_1e21_V_per_m2": -1.42, "asymmetry": 0.0, "Vzz_axis": "along c", "isotope": "14N", "quadrupole_coupling_size_MHz": 0.703, "highest_NQR_line_MHz": 0.527}}}, "ground_state": {"method": "r²SCAN", "program": "dft", "energy_above_hull_meV_per_atom": 59, "magnetic_order": "none"}, "notes_on_the_results": {"notes": ["By Löwdin's projections, N's p orbital along the axis of Vzz holds 1.42 electrons, and the two across it 1.41 each on average. These counts move charge from anions to cations, so they compare only between sites with like neighbours, and to about 0.03 electron. In our tests an imbalance of under 0.2 electron followed the gradient poorly.", "At Zr, a coarser mesh of k-points may change the gradient by up to a quarter, or by 0.04 × 10²¹ V/m² where it is small.", "The remaining notes are on the crystal's structure and ground state.", "The crystal lies 59 meV per atom above another structure of this formula, one from our own calculations in space group P6_3/mmc too but with its atoms arranged differently.", "Another structure of this formula, a measured one (COD 1538058) in space group Fm-3m, lies 42 meV per atom below the crystal."]}, "run_times": {"this_property": ["r²SCAN single point with electric field gradients (4 atoms, 25,725 k-points): 8 s on 16 vCPUs (AMD EPYC).", "r²SCAN single point with electric field gradients (4 atoms, 10,140 k-points): 16 s on 4 vCPUs (AMD EPYC).", "r²SCAN single point (4 atoms, 5,292 k-points): 12 s on 4 vCPUs (AMD EPYC).", "Together these used 4.0 vCPU-minutes."]}}